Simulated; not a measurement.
{"formula": "CsRbAu2Se2", "space_group": "Amm2", "property": "refractive index and optical absorption", "method": {"name": "r²SCAN+rVV10 by independent particles, moved to HSE06's gap, without excitons, local fields, phonons or spin–orbit coupling", "program": "dft", "known_error": "In our tests on 54 crystals with direct gaps over 1.2 eV, it missed the refractive index measured below the gap by 3% on average, while Abbe numbers were about a quarter too high, and absorption near the edge was often only half the measured."}, "notes": ["If p, d or f levels of Au form a band edge, spin–orbit coupling mixes them, which can brighten a weak or forbidden transition, though not one that parity forbids, and can shrink the spread between polarisations.", "The onsets share the error of HSE06's gap. In our tests on 150 semiconductors to which it gave 1 to 4 eV, HSE06 missed the measured gap by 0.3 eV on average, and was up to about 1 eV too narrow in ionic ones.", "Coordinates of k are in the reciprocal axes of the conventional cell.", "The remaining notes are on the crystal's structure and ground state.", "The gap in r²SCAN+rVV10 is typically 20 to 30% too narrow, by our tests."], "caution": "Some of these results are doubtful; see the notes after them.", "structure": {"cell": {"a": 6.739, "b": 6.921, "c": 8.54}, "sites": [["Cs", "2a", 0, 0, 0], ["Rb", "2b", 0.5, 0, 0.2608], ["Au", "4c", 0.2492, 0, 0.6236], ["Se", "2a", 0, 0, 0.4171], ["Se", "2b", 0.5, 0, 0.8285]], "relaxed_in": "r²SCAN+rVV10", "starting_structure": "a calculated one from the Open Quantum Materials Database"}, "values": {"refractive_index_at_long_wavelengths": 2.21, "electronic_permittivity": 4.87, "refractive_index_at_589_nm": 2.34, "refractive_index_at_589_nm_by_polarisation": {"along a": 2.52, "along b": 2.06, "along c": 2.41}, "birefringence_at_long_wavelengths": 0.378, "birefringence_at_589_nm": 0.459, "abbe_number": 12, "onset_of_direct_absorption_at_1_per_μm_eV": 3.13, "onset_above_band_gap_eV": 0.56, "onset_of_direct_absorption_at_10_per_μm_eV": 3.62, "direct_absorption_at_589_nm_per_μm": 0, "efficiency_of_an_ideal_solar_cell_0.5_μm_thick_by_direct_absorption_percent": 3.1}, "ground_state": {"method": "r²SCAN+rVV10", "program": "dft", "energy_above_hull_meV_per_atom": 6, "magnetic_order": "none"}, "notes_on_the_results": {"notes": ["Every transition is moved up by 0.57 eV, which makes the least direct gap 2.91 eV, as in HSE06. The band gap in HSE06 is 2.57 eV, and without phonons nothing is absorbed between the two.", "The transition across r²SCAN+rVV10's least direct gap, at a point near k = (0, 0, 0.13), is weak: its Kane energy 2|p|²/m is 0.18 eV, as a mean over polarisations (0.00 along a, 0.55 along b and 0.00 along c). The first transition at that point whose mean Kane energy is 1 eV or more lies 0.49 eV higher.", "Some polarisation reaches 1 per μm at 2.98 eV, and at 3.25 eV all of them do, a spread of 0.26 eV. By axis, it is first reached at 3.11 eV along a, 2.98 eV along b and 3.18 eV along c. In between, the strongest absorption falls back to 0.80 per μm, at 3.11 eV.", "Up to 10 eV, the mean ε₂, smoothed by 0.1 eV, has peaks of 10 at 4.9 eV and 6.7 at 6.2 eV.", "Sunlight (AM1.5G) offers 5.4 mA/cm² above the band gap of 2.57 eV, of which a film 500 nm thick on a mirror, with no reflection at its front, absorbs 1.5 by direct transitions. With only the radiative loss of a perfect absorber with that gap, a film's efficiency would be 3.1%. With so indirect a gap a real film also absorbs with a phonon's help, as silicon does, and could be far more efficient.", "Spin–orbit coupling, which is left out, narrows the least direct gap by 0.11 eV, and may move the onsets by as much."]}, "run_times": {"this_property": ["HSE06 single point with band energies (6 atoms, 64 k-points, bands at 2 k-points): 18 s on 16 vCPUs (AMD EPYC).", "r²SCAN+rVV10 single point with independent-particle optics (6 atoms, 96 k-points, 48-point k-mesh for the optics, 79 bands, k·p interpolation between the k-points): 40 s on 4 vCPUs (AMD EPYC).", "r²SCAN+rVV10 single point with independent-particle optics (6 atoms, 96 k-points, 1 k-point for the optics, 13 empty bands): 22 s on 4 vCPUs (AMD EPYC).", "Together these used 8.9 vCPU-minutes."]}}